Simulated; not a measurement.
{"formula": "Mg2SnSiN4", "space_group": "I-42m", "property": "Seebeck coefficient against doping and temperature", "of": {"carriers": "holes"}, "method": {"name": "Boltzmann equation at a constant relaxation time, on HSE06's bands with spin–orbit coupling, as our own script fitted them to its levels and r²SCAN's", "program": "The DFT code and BoltzTraP2 26.3.1", "known_error": "In our only tests with gaps over 1 eV in r²SCAN, on three oxides and TiCoSb, whose gaps reach 2.2 eV, it fell short of all 14 measured coefficients, typically by a third."}, "notes": ["BoltzTraP2 interpolated the bands from 114 k-points that symmetry leaves distinct, and misses further points near the edges by about 1 meV.", "Each mass is that of one parabolic band with as many holes and the same conductivity or Seebeck coefficient.", "While one sign of carrier conducts, the coefficient depends on how the relaxation time changes with energy, and not on its length. The second set of values has scattering in proportion to the density of states, which in doped crystals missed measurements by more, nearly always falling short, and sometimes had the wrong sign.", "The highest power factor is sought among the dopings of 10¹⁷ to 10²¹ per cm³ that give the coefficient the carriers' own sign, and leave the Fermi level within 0.5 eV of the gap.", "Doping only moves the Fermi level in the static crystal's bands, which is crude at 10²¹ per cm³. Phonon drag and polarons are left out, and whether the crystal can be so doped or so heated isn't calculated.", "The remaining notes are on the crystal's structure and ground state.", "The gap in r²SCAN is typically 20 to 30% too narrow, by our tests."], "caution": "Some of these results are doubtful; see the notes after them.", "values": {"net_doping_per_cm3": [1e+18, 1e+19, 1e+20, 1e+21], "seebeck_coefficient_microvolt_per_K": {"300 K": [632, 434, 236, 58], "600 K": [692, 494, 296, 106], "900 K": [730, 532, 334, 142]}, "seebeck_coefficient_with_scattering_by_density_of_states_microvolt_per_K": {"300 K": [623, 425, 227, 45], "600 K": [677, 479, 280, 85], "900 K": [707, 509, 310, 112]}, "seebeck_coefficient_by_axis_microvolt_per_K": {"a": {"300 K": [632, 434, 236, 58], "600 K": [692, 494, 296, 106], "900 K": [730, 531, 333, 141]}, "c": {"300 K": [685, 486, 286, 74], "600 K": [772, 586, 392, 250], "900 K": [1063, 875, 680, 504]}}, "conductivity_over_relaxation_time_1e18_per_ohm_m_s": {"300 K": [0.019, 0.19, 1.9, 17], "600 K": [0.018, 0.18, 1.8, 16], "900 K": [0.016, 0.16, 1.6, 15]}, "conductivity_over_relaxation_time_by_axis_1e18_per_ohm_m_s": {"a": {"300 K": [0.029, 0.29, 2.9, 26], "600 K": [0.027, 0.27, 2.6, 24], "900 K": [0.024, 0.24, 2.4, 22]}, "c": {"300 K": [1.7e-05, 0.00017, 0.0018, 0.027], "600 K": [2.4e-05, 0.00025, 0.0025, 0.032], "900 K": [6.1e-05, 0.00062, 0.0065, 0.099]}}, "fermi_level_below_the_valence_band_top_eV": {"300 K": [-0.14, -0.08, -0.01, 0.11], "600 K": [-0.32, -0.2, -0.07, 0.1], "900 K": [-0.51, -0.33, -0.15, 0.08]}, "conductivity_mass_in_electron_masses": {"300 K": [1.5, 1.5, 1.5, 1.7], "600 K": [1.6, 1.6, 1.6, 1.8], "900 K": [1.7, 1.7, 1.8, 1.9]}, "seebeck_mass_in_electron_masses": {"300 K": [2.9, 2.9, 2.8, 2.0], "600 K": [2.3, 2.3, 2.3, 1.9], "900 K": [2.1, 2.1, 2.1, 1.9]}, "highest_power_factor_over_relaxation_time_1e10_W_per_m_K2_s": {"300 K": 12, "600 K": 22, "900 K": 30}, "doping_at_that_power_factor_per_cm3": {"300 K": 2e+20, "600 K": 4e+20, "900 K": 7e+20}, "seebeck_coefficient_at_that_power_factor_microvolt_per_K": {"300 K": 171, "600 K": 172, "900 K": 175}, "gap_of_these_bands_eV": 2.67}, "structure": {"cell": {"a": 4.511, "c": 9.482}, "sites": [["Mg", "4d", 0, 0.5, 0.25], ["Sn", "2a", 0, 0, 0], ["Si", "2b", 0, 0, 0.5], ["N", "8i", 0.2196, 0.2196, 0.3866]], "relaxed_in": "r²SCAN", "starting_structure": "a calculated one from the Alexandria database"}, "ground_state": {"method": "r²SCAN", "program": "dft", "energy_above_hull_meV_per_atom": 74, "magnetic_order": "none"}, "notes_on_the_results": {"notes": ["The bands are r²SCAN's, corrected by a fit to HSE06's own levels at 55 k-points. Near the edges the fit misses a point that is left out of it by about 1 meV, on average.", "The bands have a gap of 2.67 eV, against a gap of 1.82 eV in r²SCAN with spin–orbit coupling.", "Within 0.3 eV of their top, the valence bands have maxima at the zone-boundary point k = (0.5, 0.5, 0.5) (one valley). Here k is in the reciprocal axes of the conventional cell. Valleys with a barrier of under 15 meV between them count as one.", "The values without an axis are for grains of all orientations side by side. It can conduct under 5% as well along c as it does at best, so the coefficient there is of little use."]}, "run_times": {"this_property": ["r²SCAN+SOC single point with band energies, 2 runs (8 atoms, 5×5×5 k-mesh): 7 s (bands at 48 k-points) and 11 s (bands at 82 k-points) on 16 vCPUs (Intel Xeon).", "r²SCAN+SOC single point with band energies, 3 runs (8 atoms, 5×5×5 k-mesh): from 9 s (bands at 12 k-points) to 11 s (bands at 7 k-points) on 4 vCPUs (Intel Xeon), summing to 31 s.", "Gaussian-process model of a hybrid's correction to the bands, 3 runs: 1 to 2 s each on 4 vCPUs, summing to 4 s.", "HSE06+SOC single point with band energies, 2 runs (8 atoms, 75 k-points, light settings): 41 s (bands at 19 k-points) and 49 s (bands at 24 k-points) on 16 vCPUs (Intel Xeon).", "BoltzTraP2, band interpolation and Boltzmann transport (8 atoms, 10 bands, 114 irreducible k-points): 10 s on 4 vCPUs (AMD EPYC).", "BoltzTraP2, band interpolation and search for valleys (8 atoms, 10 bands, 114 irreducible k-points): 4 s on 4 vCPUs (AMD EPYC).", "Together these used 32 vCPU-minutes."]}}